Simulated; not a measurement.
{"reaction": "P(NMe2)2 → P(NMe2) + NMe2", "what": "Loss of NMe2 from bis(dimethylamido)phosphorus as a radical, in the gas", "ligands": {"NMe2": "dimethylamido"}, "about": "Each species is calculated as one uncharged molecule in vacuum, in its lowest form found, whatever its form in a real solid, liquid or vapour. Molecules are chosen to fill series, and some have never been made.", "series": ["Loss of NMe2 from M(NMe2)2 as a radical, in the gas", "Loss of X from PX2 as a radical, in the gas", "Loss of NMe2 from P(NMe2)ₙ as a radical, in the gas"], "method": {"program": "The DFT code, in Gaussian basis sets, with all electrons and scalar relativity (X2C).", "structures": "Shapes, conformers and spins were searched with the learned potential OrbMol-v2. The lowest few of each spin were then relaxed in PBE0-D3(BJ), which also gave the harmonic vibrations. That used x2c-TZVPPall on C and H, and the energies' basis on other atoms.", "energies": "Single points on those structures, each with a search for lower electronic states, in x2c-TZVPPall (quadruple zeta from K on) with added diffuse functions, and with no counterpoise correction. Open shells are unrestricted, and so is a singlet where that lowers it. Each species has the spin that is lowest in ωB97M-V, which is the main method. ωB97M(2) is a double hybrid.", "CCSD(T)": "On restricted Hartree–Fock orbitals, in x2c-TZVPPall, plus MP2's change on going to x2c-QZVPPall with added diffuse functions. Hf to Hg instead have cc-pwCVTZ-PP and cc-pwCVQZ-PP, with core potentials. The valence is correlated, with any shells just under it, and the rest is frozen. It isn't extrapolated to a complete basis.", "thermal_terms": "An ideal gas at 1 bar, of rigid rotors with PBE0-D3(BJ)'s unscaled harmonic vibrations. The entropy of modes under about 100 cm⁻¹ is damped by Grimme's formula. Only one conformer counts, so entropies and free energies of floppy molecules are rough. All the methods share these terms, and the spin–orbit shift.", "charges_and_bond_orders": "Intrinsic charges and spin populations come from the DFT code's own form of intrinsic atomic orbitals, and bond orders are Wiberg–Mayer indices in similar orbitals.", "spin_orbit_coupling": "Only degenerate radicals' first-order lowering is counted, from their PBE0 orbitals, or for a free atom from the DFT code's built-in PBE atom."}, "check_against_measurements": "This reaction counts as unchecked, as the check had too few cases like it. On 36 measured main-group bond enthalpies (nearly all to H, halogens or alkyls, and none of them to Ga or In), ωB97M-V is off by a mean of 10 kJ/mol (3.1%), and passes the marks that were set beforehand.", "check_of_the_search": "Of 139 random reactions that were searched again, with 2.5 times the effort and other random starts, 0 of 263 species and 2 of 32 saddles came out over 4 kJ/mol lower. The largest fall in a barrier was 41 kJ/mol (13%). The reaction enthalpies moved by a mean of 0.1 kJ/mol (0.04%). That leaves out 1 whose repeat hadn't ended.", "products_less_reactants": {"enthalpy_at_298_K_kJ_per_mol": {"ωB97M-V": 266.3, "PBE0-D3(BJ)": 267.1, "r²SCAN-D4": 256.5, "ωB97M(2)": 269.5, "CCSD(T)": 262.3}, "agreement": "The 5 values agree on its sign. They span 13 kJ/mol, or 5% of ωB97M-V's.", "its_parts_kJ_per_mol": {"ωB97M-V electronic energy": 278.4, "spin–orbit shift": 0.0, "PBE0-D3(BJ) zero-point energy": -13.6, "heating to 298 K": 1.6}, "PBE0-D3(BJ)_entropy_at_298_K_J_per_mol_K": 165, "ωB97M-V_Gibbs_energy_at_1_bar_kJ_per_mol": {"298 K": 217, "500 K": 182, "700 K": 148}, "D3(BJ)_dispersion's_part_of_PBE0's_value_kJ_per_mol": 13.7}, "the_broken_bond_in_PBE0-D3(BJ)": {"ligand": "NMe2", "distances_Å": {"P–N": 1.698}, "bond_order": 1.02, "relaxed_force_constant_N_per_m": 378, "ligand's_intrinsic_charge_e": -0.24, "ligand's_Bader_charge_e": -0.67, "electronic_energy_to_part_the_unrelaxed_fragments_kJ_per_mol": 293, "their_relaxation_afterwards_kJ_per_mol": {"the rest": -12, "the ligand": -2}}, "ceilings_on_the_rate": {"method": "A rough ceiling, as no path was searched: the equilibrium constant, times the rate at which the two products would rejoin if every collision of hard spheres 5 Å across did so, and at most kT/h. A barrier to rejoining, a change of spin or the need to line up makes the real rate lower, perhaps by powers of ten. It's the forward rate alone, in the high-pressure limit, so a small molecule at a reactor's pressure can be far slower, and a surface far faster. The rates aren't checked against measurements, and an error of 10 kJ/mol changes one 8-fold at 300 °C. The methods share their entropies, whose error can be tenfold too, and isn't in the spread.", "200 °C": {"log10_of_the_rate_per_s": {"ωB97M-V": -10.8, "PBE0-D3(BJ)": -10.9, "r²SCAN-D4": -9.7, "ωB97M(2)": -11.1, "CCSD(T)": -10.3}, "spread_across_methods_in_powers_of_ten": 1.4, "in_ωB97M-V": {"set_by": "the products' parting", "ΔH_kJ_per_mol": 265, "log10_of_the_prefactor_of_exp(−ΔH/RT)_per_s": 18.5}}, "300 °C": {"log10_of_the_rate_per_s": {"ωB97M-V": -5.7, "PBE0-D3(BJ)": -5.7, "r²SCAN-D4": -4.8, "ωB97M(2)": -6.0, "CCSD(T)": -5.3}, "spread_across_methods_in_powers_of_ten": 1.2, "in_ωB97M-V": {"set_by": "the products' parting", "ΔH_kJ_per_mol": 264, "log10_of_the_prefactor_of_exp(−ΔH/RT)_per_s": 18.4}}, "400 °C": {"log10_of_the_rate_per_s": {"ωB97M-V": -2.1, "PBE0-D3(BJ)": -2.1, "r²SCAN-D4": -1.3, "ωB97M(2)": -2.3, "CCSD(T)": -1.8}, "spread_across_methods_in_powers_of_ten": 1.0, "in_ωB97M-V": {"set_by": "the products' parting", "ΔH_kJ_per_mol": 263, "log10_of_the_prefactor_of_exp(−ΔH/RT)_per_s": 18.3}}}, "species": [{"species": "P(NMe2)2", "name": "bis(dimethylamido)phosphorus", "formula": "C4H12N2P", "spin": "doublet", "⟨S²⟩_in_ωB97M-V": 0.753, "starts_relaxed": {"by the learned potential": 32, "by DFT, until clearly higher": 1}, "in_PBE0-D3(BJ)": {"bonds_to_the_centre": [{"ligand": "NMe2", "count": 2, "distances_Å": {"P–N": 1.698}, "bond_order": 1.02, "relaxed_force_constant_N_per_m": 378, "ligand's_intrinsic_charge_e": -0.24}], "angles_degrees": {"N–P–N": [99]}, "centre's_charge_e": {"intrinsic": 0.49, "Bader": 1.34}, "centre's_intrinsic_spin_population": 0.75, "dipole_moment_D": 1.64, "highest_filled_level_eV": -4.33, "orbital_gap_eV": 3.02, "zero_point_energy_kJ_per_mol": 433.4, "entropy_at_298_K_J_per_mol_K": 413, "strongest_harmonic_infrared_bands_[cm⁻¹,km/mol]": [[680, 64], [991, 243], [1305, 62], [2989, 411], [3045, 161]], "atoms_Å": "P 0.000 0.000 0.000; C 0.658 2.640 -0.457; N 1.046 1.337 0.025; C 2.461 1.073 -0.057; H 0.967 2.794 -1.500; H -0.424 2.749 -0.398; H 1.119 3.428 0.150; H 2.669 0.059 0.287; H 3.018 1.769 0.579; H 2.843 1.176 -1.082; C -1.274 1.412 1.999; N -1.356 0.696 0.749; C -2.637 0.086 0.498; H -1.981 2.248 2.010; H -0.269 1.809 2.133; H -1.508 0.761 2.853; H -2.607 -0.467 -0.442; H -3.416 0.852 0.417; H -2.931 -0.607 1.299"}}, {"species": "P(NMe2)", "name": "(dimethylamido)phosphorus", "formula": "C2H6NP", "spin": "singlet", "⟨S²⟩_in_ωB97M-V": 0.047, "spins_tried": ["singlet", "triplet"], "electronic_energies_of_other_low_spins_over_this_one_kJ_per_mol": {"triplet": {"ωB97M-V": 20.8, "PBE0-D3(BJ)": 5.7, "r²SCAN-D4": 2.3, "ωB97M(2)": 17.9}}, "starts_relaxed": {"by the learned potential": 34, "by DFT, until clearly higher": 2}, "in_PBE0-D3(BJ)": {"bonds_to_the_centre": [{"ligand": "NMe2", "count": 1, "distances_Å": {"P–N": 1.648}, "bond_order": 1.4, "relaxed_force_constant_N_per_m": 506, "ligand's_intrinsic_charge_e": -0.07}], "centre's_charge_e": {"intrinsic": 0.07, "Bader": 0.6}, "dipole_moment_D": 2.87, "highest_filled_level_eV": -5.14, "orbital_gap_eV": 3.15, "zero_point_energy_kJ_per_mol": 217.1, "entropy_at_298_K_J_per_mol_K": 299, "strongest_harmonic_infrared_bands_[cm⁻¹,km/mol]": [[1026, 82], [1215, 23], [1483, 31], [3020, 115], [3074, 49]], "atoms_Å": "P 0.000 0.000 0.000; C 0.672 2.642 -0.177; N 1.064 1.245 -0.184; C 2.492 1.058 -0.371; H -0.403 2.716 -0.034; H 0.945 3.120 -1.124; H 1.182 3.177 0.631; H 3.049 1.551 0.432; H 2.812 1.494 -1.323; H 2.722 -0.005 -0.367"}}, {"species": "NMe2", "name": "dimethylaminyl radical", "formula": "C2H6N", "smiles": "C[N]C", "spin": "doublet", "⟨S²⟩_in_ωB97M-V": 0.754}], "run_times": ["search over shapes, conformers and spins, with the learned potential OrbMol-v2, 3 runs (9 to 19 atoms): 11 to 45 s each on 4 vCPUs (AMD EPYC).", "PBE0-D3(BJ) relaxations and vibrations, in the DFT code (19 atoms): 108 s on 8 vCPUs (AMD EPYC).", "single points in four functionals, with PBE0's charges and bond orders, in the DFT code (19 atoms): 79 s on 8 vCPUs (AMD EPYC).", "PBE0-D3(BJ) relaxations and vibrations, in the DFT code, 2 runs (9 to 10 atoms): 16 to 166 s each on 4 vCPUs (AMD EPYC).", "single points in four functionals, with PBE0's charges and bond orders, in the DFT code, 3 runs (9 to 10 atoms): 31 to 70 s each on 4 vCPUs (AMD EPYC).", "CCSD(T) in a triple-zeta basis, and MP2 in a quadruple-zeta one, in the DFT code, in which at least one calculation stopped for want of memory (19 atoms): 74 s on 16 vCPUs (AMD EPYC).", "CCSD(T) in a triple-zeta basis, and MP2 in a quadruple-zeta one, in the DFT code (19 atoms): 662 s on 32 vCPUs (AMD EPYC).", "CCSD(T) in a triple-zeta basis, and MP2 in a quadruple-zeta one, in the DFT code, 2 runs (9 to 10 atoms): 28 to 36 s each on 8 vCPUs (AMD EPYC).", "PBE0-D3(BJ) single points of the two unrelaxed fragments, in the DFT code (10 atoms): 15 s on 4 vCPUs (AMD EPYC)."]}